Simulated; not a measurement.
{"title": "On ZnF₂(101), one Zn atom takes 2 Cl in exchange for the surface's halide", "sort": "ligand exchange", "process": "A model of a step in thermal atomic layer etching. Materials and reagents are varied systematically, so this pair needn't be a known or workable etch.", "surface": "ZnF₂(101). The reacting atom is one of the top Zn atoms, chosen for its low coordination. It starts with 5 F as neighbours, of which no F is terminal.", "notation": "Each energy is that of its equation's right side less the left, so it's negative where energy is released. What isn't in square brackets is a gas.", "series": [{"series": "On fluorides and fluorinated surfaces, a metal atom takes 2 Cl in exchange for the surface's halide", "what_changes": "the surface", "here": "ZnF₂(101)"}, {"series": "On surfaces of ZnF₂, a metal atom takes 2 Cl in exchange for the surface's halide", "what_changes": "the face or the site", "here": "ZnF₂(101)"}, {"series": "On ZnF₂(101), one Zn atom takes 2 of an anionic ligand in exchange for the surface's halide", "what_changes": "the ligand", "here": "Cl"}, {"series": "On ZnF₂(101), one Zn atom takes one Cl after another", "what_changes": "their number", "here": 2}, {"series": "On fluorides and fluorinated surfaces, a metal atom takes as many Cl as its valence", "what_changes": "the surface", "here": "ZnF₂(101)"}], "method": {"slab": "The slab was cut from the crystal, at r²SCAN+rVV10's lattice, as a stoichiometric and nonpolar one whose ending the learned potential PET-MAD chose. Both its sides were relaxed in r²SCAN+rVV10 before its lowest atoms were held. For this record DFT relaxed all but the 20 held atoms of the slab's 120 (Zn₄₀F₈₀), in a periodic cell of 10.92 by 12.18 Å at 98° (1.32 nm²) that is 30 Å high.", "dft": "Plane-wave PAW DFT in our DFT code, with a cutoff of 570 eV (around which the plane waves fade out), the Γ point alone, Gaussian smearing of 0.02 eV and a dipole correction. Each gas is one molecule in a box, at the same cutoff. Structures were converged on r²SCAN+rVV10's own forces, to 0.03 eV/Å unless a doubt says otherwise, by our optimiser, in which a learned potential only chooses the next point. Each energy is then a single point with a search for lower electronic states, magnetic ones included. The values in HSE06-D3(BJ), rev-vdW-DF2, RPBE and ωB97M-V are such single points on r²SCAN+rVV10's structures, and not those methods' own minima or saddles. RPBE has no dispersion term, so can put a state that dispersion binds, as it does a large adsorbed molecule, far too high.", "search": "Each changed surface was searched with the potential PET-MAD-S 1.6, learned from r²SCAN without spin, with D3(BJ) added, in 144 to 480 relaxations from random starts, short hot dynamics, ligands placed anew and hops of anions. Only forms in which every ligand is whole and bonded to the reacting atom, and no other metal atom has moved by over 1.6 Å, were counted. Those counts include a deeper search, from new starts and with more moves of anions, for the surface with 2 Cl on its Zn atom and 2 F fewer and the surface without its Zn atom and 2 F. The vacancy was also searched without the limit on moves, which gained 0.1 eV at most. Molecules' shapes and spins were searched with the learned potential OrbMol-v2. DFT relaxed the lowest one or few of each, and its own lowest is given. A lower form may exist.", "crystal": "The bulk crystal is ZnF₂ in the space group P4_2/mnm, relaxed in r²SCAN+rVV10, with a 5×5×7 mesh of k-points."}, "known_errors": ["This sort missed our check against the temperatures at which chlorosilanes and TiCl₄ begin to etch fluoride powders, which tests only an order. Over 17 cases, the energy of an atom's whole removal from one flat face in r²SCAN+rVV10 put 28 of 38 like pairs (74%) in the measured order, where the mark was 75% and chance gives 50%. Those cases rest on seven slabs, and no other ligand or sort of surface was tested.", "A search with twice the effort and another seed led DFT to a form of one of the changed surfaces over 0.1 eV lower in 11 of 46 repeated cases (by up to 1.33 eV). Those repeats were made without any deeper search. On halides, slabs with 1.5 to 2.1 times the atoms changed 12 cases' energies by 0.076 eV on average (2.1% of their mean size), and by at most 0.22. VASP, on the same structures and where it found the same total moments, changed 26 cases' energies by 0.035 eV on average (1.3% of their mean size), and by at most 0.18. A finer k-mesh changed 24 cases' energies by 0.007 eV on average (0.2% of their mean size), and by at most 0.08.", "With two or more ligands on the atom, one search alone can miss a far lower form. ", "Molecules and crystals passed our check of the changes between like cases, against measured or tabulated enthalpies, which include the vibrations that these energies lack. r²SCAN+rVV10's mean errors, with their shares of the enthalpies' mean size, were 0.17 eV (5%) for 19 sublimations of halides, 0.10 eV (9%) for 13 gaseous dimers and adducts, 0.31 eV (33%) for 9 gas reactions that each exchange two to four F for Cl (half of it from InF₃ alone) and 0.33 eV (35%) for 4 reactions that form gaseous acetylacetonates. In the first two groups its values mostly lie above the enthalpies. On r²SCAN+rVV10's structures the four shares were 4, 8, 50 and 52% in HSE06-D3(BJ); 11, 10, 39 and 46% in rev-vdW-DF2; 43, 42, 41 and 53% in RPBE; 4, 5, 35 and 24% in ωB97M-V.", "Energies are electronic ones, extrapolated to no smearing, with no zero-point, thermal or entropy terms and no spin–orbit coupling. They hold for this slab and coverage, and the slab's size wasn't varied for this case.", "These are differences between minima. No barrier was calculated, nor any decomposition of the ligands, and each gas is the one written molecule, though some would condense or form larger ones."], "values": [{"quantity": "energy to take up the last ligand from its acid", "definition": "[the surface with 1 Cl on its Zn atom and 1 F fewer] + HCl → [the surface with 2 Cl on its Zn atom and 2 F fewer] + HF", "eV": {"r²SCAN+rVV10": -0.27, "HSE06-D3(BJ)": -0.38, "rev-vdW-DF2": -0.29, "RPBE": -0.13, "ωB97M-V": -0.29}, "agreement": "The 4 methods with dispersion agree on the sign, and span 0.11 eV, or 41% of r²SCAN+rVV10's value. RPBE, without dispersion, has the same sign as r²SCAN+rVV10."}, {"quantity": "energy for the atom to leave with its ligands", "definition": "[the surface with 2 Cl on its Zn atom and 2 F fewer] → [the surface without its Zn atom and 2 F] + ZnCl₂", "eV": {"r²SCAN+rVV10": 3.08, "HSE06-D3(BJ)": 2.91, "rev-vdW-DF2": 2.46, "RPBE": 1.2, "ωB97M-V": 2.93}, "agreement": "The 4 methods with dispersion agree on the sign, and span 0.62 eV, or 20% of r²SCAN+rVV10's value. RPBE, without dispersion, has the same sign as r²SCAN+rVV10."}, {"quantity": "energy for the atom to leave as its plain halide", "definition": "[the starting surface] → [the surface without its Zn atom and 2 F] + ZnF₂", "eV": {"r²SCAN+rVV10": 3.72, "HSE06-D3(BJ)": 3.49, "rev-vdW-DF2": 2.99, "RPBE": 2.06, "ωB97M-V": 3.61}, "agreement": "The 4 methods with dispersion agree on the sign, and span 0.73 eV, or 20% of r²SCAN+rVV10's value. RPBE, without dispersion, has the same sign as r²SCAN+rVV10."}, {"quantity": "energy of the whole removal from this site", "definition": "[the starting surface] + 2 HCl → [the surface without its Zn atom and 2 F] + ZnCl₂ + 2 HF", "eV": {"r²SCAN+rVV10": 2.41, "HSE06-D3(BJ)": 2.03, "rev-vdW-DF2": 1.78, "RPBE": 0.84, "ωB97M-V": 2.25}, "agreement": "The 4 methods with dispersion agree on the sign, and span 0.63 eV, or 26% of r²SCAN+rVV10's value. RPBE, without dispersion, has the same sign as r²SCAN+rVV10."}, {"quantity": "energy of the whole removal from the bulk crystal", "definition": "[one Zn atom's share of the bulk crystal] + 2 HCl → ZnCl₂ + 2 HF", "eV": {"r²SCAN+rVV10": 1.54, "HSE06-D3(BJ)": 1.13, "rev-vdW-DF2": 0.96, "RPBE": 0.05, "ωB97M-V": 1.37}, "agreement": "The 4 methods with dispersion agree on the sign, and span 0.58 eV, or 38% of r²SCAN+rVV10's value. RPBE, without dispersion, has the same sign as r²SCAN+rVV10."}, {"quantity": "energy to take up the last ligand from another reagent", "definition": "[the surface with 1 Cl on its Zn atom and 1 F fewer] + SiCl₄ → [the surface with 2 Cl on its Zn atom and 2 F fewer] + SiFCl₃", "eV": {"r²SCAN+rVV10": -0.81, "HSE06-D3(BJ)": -0.82, "rev-vdW-DF2": -0.77, "RPBE": -0.59, "ωB97M-V": -0.81}, "agreement": "The 4 methods with dispersion agree on the sign, and span 0.05 eV, or 6% of r²SCAN+rVV10's value. RPBE, without dispersion, has the same sign as r²SCAN+rVV10."}, {"quantity": "energy of the whole removal from this site by that reagent", "definition": "[the starting surface] + 2 SiCl₄ → [the surface without its Zn atom and 2 F] + ZnCl₂ + 2 SiFCl₃", "eV": {"r²SCAN+rVV10": 1.32, "HSE06-D3(BJ)": 1.17, "rev-vdW-DF2": 0.82, "RPBE": -0.09, "ωB97M-V": 1.21}, "agreement": "The 4 methods with dispersion agree on the sign, and span 0.50 eV, or 38% of r²SCAN+rVV10's value. RPBE, without dispersion, has the opposite sign to r²SCAN+rVV10."}], "notes": ["In the search for the surface with 2 Cl on its Zn atom and 2 F fewer, the learned potential met a form 0.13 eV below its own lowest, in which a ligand was no longer bonded to the reacting atom, and which DFT didn't calculate. That form was passed over, so the state may be metastable."], "states": {"about": "All of these are r²SCAN+rVV10's, unless a key names another method. An atom's number is its place in the cell, and a bonded neighbour is any atom within about 1.3 times the sum of the covalent radii. A slab's gap and edges are those of the whole thin slab at its k-points, surface states and underside included, so they aren't the material's own. Where a molecule has no bound empty level, its LUMO is a state of its box. The dipole is the whole cell's, and is positive where its positive end is on top. Numbers differ from state to state. Positions are those of the reacting atom, its ligands and their bonded neighbours, or of the atoms around a vacancy, with the vacuum along +z.", "each": [{"state": "the starting surface", "formula": "Zn₄₀F₈₀", "bonded_neighbours_Å": {"Zn30": "F107 1.92, F105 1.93, F61 2.00, F55 2.03, F82 2.12"}, "bonds_that_tie_it_to_the_surface_Å": {"Zn30": [1.92, 1.93, 2.0, 2.03, 2.12]}, "bader_charges_e": {"Zn30": 1.52}, "gap_eV": {"r²SCAN+rVV10": 3.96, "HSE06-D3(BJ)": 5.72}, "band_edges_from_the_vacuum_eV": {"r²SCAN+rVV10": {"highest_filled": -8.14, "lowest_empty": -4.18}, "HSE06-D3(BJ)": {"highest_filled": -9.4, "lowest_empty": -3.68}}, "dipole_e_Å": 0.01, "positions_Å": "Zn30 4.61 1.11 14.45; F55 6.53 1.00 13.81; F61 3.90 0.89 12.59; F82 4.63 3.14 13.81; F105 2.89 1.53 15.23; F107 4.75 -0.63 15.23"}, {"state": "the surface with 1 Cl on its Zn atom and 1 F fewer", "formula": "Zn₄₀ClF₇₉", "other_starts_relaxed_by_dft_lie_higher_by_eV": [0.35, 0.35], "bonded_neighbours_Å": {"Zn30": "F105 1.95, F61 2.00, F55 2.06, F82 2.07, Cl120 2.27"}, "bonds_that_tie_it_to_the_surface_Å": {"Zn30": [1.95, 2.0, 2.06, 2.07]}, "ligands'_bonds_to_metal_atoms_Å": ["Cl: Cl120–Zn30 2.27, Cl120–Zn34 2.31"], "rise_from_its_starting_place_Å": 0.04, "bader_charges_e": {"Zn30": 1.44, "Cl120": -0.58}, "gap_eV": {"r²SCAN+rVV10": 3.9, "HSE06-D3(BJ)": 5.32}, "dipole_e_Å": -0.06}, {"state": "the surface with 2 Cl on its Zn atom and 2 F fewer", "formula": "Zn₄₀Cl₂F₇₈", "other_starts_relaxed_by_dft_lie_higher_by_eV": [0.0, 0.23, 0.26], "bonded_neighbours_Å": {"Zn30": "F61 2.00, F55 2.05, F82 2.08, Cl120 2.30, Cl119 2.36"}, "bonds_that_tie_it_to_the_surface_Å": {"Zn30": [2.0, 2.05, 2.08]}, "ligands'_bonds_to_metal_atoms_Å": ["Cl: Cl119–Zn29 2.24, Cl119–Zn30 2.36", "Cl: Cl120–Zn30 2.30, Cl120–Zn34 2.31"], "rise_from_its_starting_place_Å": 0.1, "bader_charges_e": {"Zn30": 1.38, "Cl119": -0.59, "Cl120": -0.59, "sum over the ligands": -1.18}, "gap_eV": {"r²SCAN+rVV10": 3.74, "HSE06-D3(BJ)": 4.98}, "band_edges_from_the_vacuum_eV": {"r²SCAN+rVV10": {"highest_filled": -8.02, "lowest_empty": -4.27}, "HSE06-D3(BJ)": {"highest_filled": -8.76, "lowest_empty": -3.79}}, "dipole_e_Å": -0.09, "positions_Å": "Zn29 1.30 2.54 14.49; Zn30 4.66 1.17 14.54; Zn34 4.34 -2.40 14.47; F55 6.55 1.04 13.76; F61 3.89 0.88 12.72; F82 4.59 3.13 13.86; Cl119 2.71 1.45 15.84; Cl120 5.17 -0.69 15.78"}, {"state": "HCl", "formula": "HCl", "bonded_neighbours_Å": {"H1": "Cl2 1.28"}, "bader_charges_e": {"H1": 0.29, "Cl2": -0.29}}, {"state": "HF", "formula": "HF", "bonded_neighbours_Å": {"H1": "F2 0.92"}, "bader_charges_e": {"H1": 0.72, "F2": -0.72}}, {"state": "the surface without its Zn atom and 2 F", "formula": "Zn₃₉F₇₈", "other_starts_relaxed_by_dft_lie_higher_by_eV": [0.2, 0.35], "bonded_neighbours_Å": {"F60": "Zn31 1.90, Zn28 1.94", "F81": "Zn22 1.90, Zn28 1.96", "F54": "Zn8 1.91, Zn6 2.00", "F104": "Zn33 1.97, Zn39 2.03, Zn31 2.29", "Zn31": "F60 1.90, F95 2.02, F59 2.02, F96 2.03, F94 2.06, F104 2.29", "Zn33": "F105 1.86, F97 1.90, F96 1.95, F104 1.97", "Zn29": "F102 1.90, F90 1.92, F89 1.98, F88 2.08, F99 2.19", "Zn39": "F106 1.91, F103 1.95, F67 1.98, F104 2.03, F90 2.12"}, "gap_eV": {"r²SCAN+rVV10": 3.9, "HSE06-D3(BJ)": 5.65}, "dipole_e_Å": 0.29, "positions_Å": "Zn29 0.64 2.45 14.36; Zn31 3.29 -0.78 11.95; Zn33 4.22 -2.62 14.30; Zn39 0.67 -1.41 14.46; F54 7.04 1.15 13.98; F60 3.85 0.88 12.68; F81 4.53 3.41 13.82; F104 2.66 -1.46 14.05"}, {"state": "ZnCl₂", "formula": "ZnCl₂", "bonded_neighbours_Å": {"Zn1": "Cl3 2.05, Cl2 2.05"}, "bader_charges_e": {"Zn1": 1.09, "Cl2": -0.55, "Cl3": -0.55}, "homo_lumo_gap_eV": {"r²SCAN+rVV10": 5.9, "HSE06-D3(BJ)": 6.79}, "positions_Å": "Zn1 8.00 8.00 8.00; Cl2 9.57 6.68 8.10; Cl3 6.44 9.32 7.91"}, {"state": "ZnF₂", "formula": "ZnF₂", "bonded_neighbours_Å": {"Zn1": "F3 1.71, F2 1.71"}, "bader_charges_e": {"Zn1": 1.36, "F3": -0.68}}, {"state": "SiCl₄", "formula": "SiCl₄", "bonded_neighbours_Å": {"Si1": "Cl3 2.02, Cl2 2.02, Cl5 2.02, Cl4 2.02"}, "bader_charges_e": {"Si1": 3.03, "Cl5": -0.76}}, {"state": "SiFCl₃", "formula": "SiCl₃F", "bonded_neighbours_Å": {"Si1": "F2 1.57, Cl3 2.01, Cl4 2.01, Cl5 2.01"}, "bader_charges_e": {"Si1": 3.14, "F2": -0.86, "Cl5": -0.76}}]}, "run_times": ["r²SCAN+rVV10 relaxation in our DFT code, with the learned potential PET-MAD choosing the steps, 14 runs (117 to 120 atoms): 41 to 379 s each on 16 vCPUs (AMD EPYC, Intel Xeon).", "r²SCAN+rVV10 single point in our DFT code, with a search for lower electronic states, 14 runs (117 to 120 atoms): 66 to 272 s each on 16 vCPUs (AMD EPYC, Intel Xeon, Intel Xeon 6975P-C).", "search for low forms with the learned potential PET-MAD and D3(BJ), 8 runs (117 to 120 atoms): 1,445 to 4,022 s each on 16 vCPUs (AMD EPYC, Intel Xeon).", "rev-vdW-DF2 single point in our DFT code, with a search for lower electronic states, 5 runs (117 to 120 atoms): 72 to 110 s each on 16 vCPUs (AMD EPYC, AMD EPYC 9755, Intel Xeon).", "RPBE single point in our DFT code, with a search for lower electronic states, 5 runs (117 to 120 atoms): 30 to 102 s each on 16 vCPUs (AMD EPYC, AMD EPYC 9755).", "HSE06-D3(BJ) single point in our DFT code, with a search for lower electronic states, 5 runs (117 to 120 atoms): 14 to 15 s each on one H100.", "ωB97M-V single point in our DFT code, with a search for lower electronic states, 5 runs (117 to 120 atoms): 27 to 41 s each on one H100.", "search for a molecule's low forms with the learned potential OrbMol-v2, 6 runs (2 to 5 atoms): 9 to 18 s each on 8 vCPUs (AMD EPYC).", "r²SCAN+rVV10 relaxation of a molecule in our DFT code, with the learned potential OrbMol-v2 choosing the steps, 6 runs (2 to 5 atoms): 12 to 17 s each on 16 vCPUs (AMD EPYC).", "r²SCAN+rVV10 single point of a molecule in our DFT code, with a search for lower electronic states, 6 runs (2 to 5 atoms): 30 to 41 s each on 8 vCPUs (AMD EPYC).", "rev-vdW-DF2 single point of a molecule in our DFT code, with a search for lower electronic states, 6 runs (2 to 5 atoms): 16 to 26 s each on 8 vCPUs (AMD EPYC).", "RPBE single point of a molecule in our DFT code, with a search for lower electronic states, 6 runs (2 to 5 atoms): 9 to 12 s each on 8 vCPUs (AMD EPYC).", "HSE06-D3(BJ) single point of a molecule in our DFT code, with a search for lower electronic states, 6 runs (2 to 5 atoms): 17 to 28 s each on 8 vCPUs (AMD EPYC).", "ωB97M-V single point of a molecule in our DFT code, with a search for lower electronic states, 6 runs (2 to 5 atoms): 60 to 99 s each on 8 vCPUs (AMD EPYC).", "r²SCAN+rVV10 single point of the bulk crystal in our DFT code, with a search for lower electronic states (6 atoms): 3 s on 16 vCPUs (AMD EPYC).", "rev-vdW-DF2 single point of the bulk crystal in our DFT code, with a search for lower electronic states (6 atoms): 4 s on 16 vCPUs (AMD EPYC).", "RPBE single point of the bulk crystal in our DFT code, with a search for lower electronic states (6 atoms): 3 s on 16 vCPUs (AMD EPYC).", "HSE06-D3(BJ) single point of the bulk crystal in our DFT code, with a search for lower electronic states (6 atoms): 47 s on 16 vCPUs (AMD EPYC).", "ωB97M-V single point of the bulk crystal in our DFT code, with a search for lower electronic states (6 atoms): 15 s on one H200."]}